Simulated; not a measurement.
{"fragment": "SiH(CH3)3", "formula": "SiC3H10", "face": "Mo(110)", "about": "Part of a network of reactions for the thermal atomic layer deposition of Mo on itself. The slab was cut from the crystal at rev-vdW-DF2's lattice (a = 3.149 Å), and is 6.7 Å thick, with its lowest 50% of atoms held. In rev-vdW-DF2's tests of this slab with Cl, CO and an adatom, a finer k-mesh than the energies' moved an energy of adsorption by up to 0.03 eV (1.5%), a wider cell (where the site was the same) by 0.02 eV (0.8%), and more held layers by 0.02 eV (0.9%), where the percentages are of those energies' mean size. ", "method": "Plane-wave PAW DFT. rev-vdW-DF2 made the structures and vibrations, from starts that learned potentials proposed, and r²SCAN+rVV10, optB88-vdW and RPBE are single points on those structures. optB88-vdW is close kin to rev-vdW-DF2, so their agreement shows little, and RPBE has no dispersion, so it binds large fragments too weakly. A star marks what is adsorbed. Each fragment is alone in its cell on a clean face, where a film that grows is crowded and rough. Energies are electronic, with no zero-point energy unless they say so. The slab is Mo64, with its lowest 32 atoms held, in a cell of 1.12 nm² by 25 Å, with a dipole correction. Its k-mesh is 2×2 shifted for structures and 3×3 for energies, which are extrapolated from a Gaussian smearing of 0.2 eV. Each energy had a search for lower electronic states. rev-vdW-DF2's also tested for a magnet, and the other methods have spin only where it found one. Free molecules and solids were relaxed in rev-vdW-DF2 too, in cells and meshes of their own, and each method has one cutoff for them and the slab. Atoms count as bonded within 1.22 times the sum of their covalent radii plus 0.1 Å, and hollows of different stacking aren't told apart. Wavenumbers are with the slab held still, so by the reduced mass the stretch of a bond to one of its atoms is too low, by up to about half where that atom is much the lighter.", "search": "The learned potential PET-MAD relaxed 112 starts, which were made by bringing the free molecule down onto the face, so a form that lies behind a barrier isn't among them. It then tried 64 changes to the lowest. Another learned potential relaxed 144 more starts. DFT relaxed 5 of the proposed structures.", "known_errors": ["Against 9 binding energies of H, O and small molecules on Ru, Rh and Ir, derived from measurements, the mean absolute error was 0.33 eV (29% of the mean size) in rev-vdW-DF2, 0.49 (43%) in r²SCAN+rVV10, 0.33 (29%) in optB88-vdW and 0.29 (25%) in RPBE. In rev-vdW-DF2, all of them were too strong. RPBE's error is mostly that of NH₃ and two alkanes, which it binds too weakly or not at all. In rev-vdW-DF2, 7 differences between them of over 0.2 eV (0.61 on average) were 25% off, and 100% had the right sign. So rev-vdW-DF2 missed our pass mark (0.2 eV and 25%, with differences under 50% off and 85% right in sign). Trends between faces are barely tested. No measured case had a halogen, a precursor or a large ligand, or was on Mo or a compound.", "A random 75 early fragments were searched again, about three times as hard and from another seed. In rev-vdW-DF2 that found a state over 0.1 eV lower (3% of a mean formation energy) in 6 of them, by at most 0.8 eV. The larger ones among them had had about 50 to 65 starts on PET-MAD, where later ones have 112."], "first_starts_that_became_something_else_on_PET-MAD": {"Si(CH3)3* + H*": 35}, "adsorption_energy_eV": {"reaction": "SiH(CH3)3(g) → SiH(CH3)3*", "rev-vdW-DF2": -0.42, "r²SCAN+rVV10": -0.55, "optB88-vdW": -0.48, "RPBE": 0.44, "range": "0.99 eV, 210% of their mean size (0.13 eV without RPBE)", "signs": "differ, but only by RPBE's"}, "formation_energy_eV": {"reaction": "3 CH4(g) + SiH4(g) → SiH(CH3)3* + 3 H2(g)", "rev-vdW-DF2": 0.26, "r²SCAN+rVV10": 0.19, "optB88-vdW": 0.19, "RPBE": 1.42, "range": "1.23 eV, 239% of their mean size (0.07 eV without RPBE)", "signs": "agree"}, "desorption": {"about": "Whole, by detailed balance with an ideal gas, assuming that every collision sticks with no barrier, on 15 sites a nm². It may react sooner. The adsorbate's atoms vibrate harmonically on a rigid slab, with imaginary modes and those under 50 cm⁻¹ raised to that, which understates the entropy of what is loosely bound.", "°C": [200, 300, 400], "rev-vdW-DF2_zero_point_change_on_adsorbing_eV": -0.03, "free_energy_of_adsorption_at_10_Pa_eV": {"rev-vdW-DF2": [0.7, 0.93, 1.16], "r²SCAN+rVV10": [0.58, 0.81, 1.03], "optB88-vdW": [0.64, 0.87, 1.1]}, "log10_rate_constant_per_s": {"rev-vdW-DF2": [11.4, 12.1, 12.6], "r²SCAN+rVV10": [10.1, 11.0, 11.6], "optB88-vdW": [10.8, 11.6, 12.1], "range": [1.3, 1.1, 1.0]}, "unbound_at_this_structure_or_too_weakly_bound_for_a_rate_in": ["RPBE"]}, "in_rev-vdW-DF2": {"bonded": "no bond to the slab", "bonds_to_the_slab_Å": "none, and the nearest contact is 2.32 Å", "own_bonds_Å": {"C1–Si5": 1.89, "Si5–H6": 1.5, "Si5–C7": 1.89, "Si5–C11": 1.87}, "bader_charge_e": -0.08, "bader_charges_e": {"C1": -0.73, "Si5": 2.75, "C7": -0.73, "C11": -0.72}, "work_function_eV": {"clean": 4.84, "with_it": 4.29}, "largest_move_of_a_slab_atom_Å": 0.05, "wavenumbers_cm-1": "11i 40 55 57 64 91 164 189 200 228 239 257 604 609 612 673 681 698 802 835 851 855 892 1166 1175 1246 1372 1379 1392 1397 1408 1410 2128 2672 2678 2908 2912 2932 3001 3003 3005 3019", "poses_and_their_eV_above_it_on_the_structures_mesh": [["no bond to the slab", 0.0], ["no bond to the slab", 0.02]], "structure_Å": "C1 0.00 0.00 3.03; H2 -0.61 0.47 2.22; H3 0.48 0.83 3.57; H4 0.80 -0.63 2.60; Si5 -1.18 -1.02 4.08; H6 -0.46 -1.53 5.29; C7 -1.75 -2.49 3.04; H8 -0.89 -3.03 2.61; H9 -2.40 -2.08 2.23; H10 -2.37 -3.22 3.58; C11 -2.66 0.02 4.58; H12 -3.19 0.38 3.68; H13 -2.36 0.89 5.17; H14 -3.38 -0.56 5.18"}, "doubts": ["Some of these results are doubtful; see the notes after them."], "notes_on_the_results": {"doubts": ["In DFT 2 of its 5 starts didn't stay whole, and the lowest of those became Si(CH3)3* + H*, so this minimum may be a high and short-lived one, whose energy is no guide to how strongly the face binds it."]}, "run_times": ["a search for a fragment's poses with the learned potential PET-MAD (78 atoms): 502 s on 16 vCPUs (Intel Xeon).", "relaxations with a learned potential, and not DFT (78 atoms): 19 s on one shared H100.", "rev-vdW-DF2 relaxation of a slab, 6 runs (64 to 78 atoms): 29 to 1,016 s each on 16 vCPUs (AMD EPYC, Intel Xeon).", "rev-vdW-DF2 single point on a slab, with a search for lower electronic states, 3 runs (64 to 78 atoms): 20 to 347 s each on 16 vCPUs (AMD EPYC).", "r²SCAN+rVV10 single point on a slab, with a search for lower electronic states, 2 runs (64 to 78 atoms): 166 to 225 s each on 16 vCPUs (AMD EPYC, Intel Xeon).", "optB88-vdW single point on a slab, with a search for lower electronic states, 2 runs (64 to 78 atoms): 41 to 74 s each on 16 vCPUs (AMD EPYC).", "RPBE single point on a slab, with a search for lower electronic states, 2 runs (64 to 78 atoms): 45 s each on 16 vCPUs (AMD EPYC).", "rev-vdW-DF2 force constants of an adsorbate by finite differences in the DFT code, 3 runs (78 atoms): 381 to 456 s each on 16 vCPUs (AMD EPYC)."]}